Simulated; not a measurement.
{"formula": "SmBi2O4I", "space_group": "P4/mmm", "property": "relaxed structure and formation energy", "method": {"name": "r²SCAN", "program": "Our DFT code, and our DFT code for spin–orbit coupling", "known_error": "On compounds of trivalent lanthanides with 4f in the core in our tests, it missed measured volumes by 1.5% and five formation enthalpies by 0.1 eV per atom on average. Its competing phases and elements may have used one too. Put on one zero, their energies agreed within 0.13 meV per atom in nine of ten, but about one magnetic run in fifty ended in another state."}, "notes": ["A learned potential took the relaxation's first steps, and DFT finished it. No distortion of lower symmetry was looked for, except any that an order of spins or orbitals brings, so the crystal may be unstable against one.", "The values with spin–orbit coupling rest on a further run, with no atom moved. All the others leave it out. In our tests on four compounds of Pb, formation energies lay 0.12 eV per atom below measured enthalpies on average without the coupling, and 0.03 below with it.", "The hull is built from a list of measured and predicted phases of these elements, in the same method. Most of those were relaxed by a learned potential and then loosely by DFT, which in a few left the potential's cell as it was.", "Our list of phases has no other structure of this formula, so none was compared.", "Sm is calculated as trivalent, with its 4f electrons held in the core, so their moment and levels are left out. Its PAW file is pslibrary's, regenerated with an added f projector that was set by agreement with VASP.", "The gap in r²SCAN is typically 20 to 30% too narrow, by our tests.", "With spin–orbit coupling a gap in r²SCAN is usually too narrow, so it needn't be nearer the real one than the gap without."], "values": {"formation_energy_eV_per_atom": -2.067, "energy_above_hull_meV_per_atom": 0, "band_gap_eV": 1.69, "gap_is_direct": false, "least_direct_gap_eV": 2.13, "density_g_per_cm3": 8.31, "volume_Å3_per_atom": 18.96, "magnetic_order_without_4f_moments": "none", "formation_energy_with_spin_orbit_eV_per_atom": -1.956, "band_gap_with_spin_orbit_eV": 1.28, "least_direct_gap_with_spin_orbit_eV": 1.48, "dimensions_of_bonding": 3, "is_polar": false, "nearest_neighbours_Å": {"Bi–O": 2.25, "Sm–O": 2.44, "Bi–I": 3.66}, "neighbours": {"Sm": "8 O at 2.44 Å [SmO₈ cube]", "Bi": "4 O at 2.25 Å and 4 I at 3.66 Å", "O": "2 Bi at 2.25 Å and 2 Sm at 2.44 Å", "I": "8 Bi at 3.66 Å"}, "shortest_distances_of_other_pairs_Å": {"Sm–Bi": 3.75, "Sm–Sm": 3.95, "Bi–Bi": 3.95}, "lowest_mixture_of_other_formulas": [{"formula": "Bi4O5I2", "space_group": "P2_1", "share_of_atoms": 0.688, "formation_energy_eV_per_atom": -1.2, "structure_is_from": "the Materials Project"}, {"formula": "Sm2O3", "space_group": "Ia-3", "share_of_atoms": 0.312, "formation_energy_eV_per_atom": -3.724, "structure_is_from": "the Materials Project"}], "energy_above_that_mixture_meV_per_atom": -79}, "measured": ["Measured at an unlisted temperature: a = 3.938 Å and c = 9.596 Å (Schmidt et al., Zeitschrift für anorganische und allgemeine Chemie 626, 125, 2000; COD 1526539). The relaxed volume is 1.9% larger. In the measured cell, the relaxed fractional coordinates put every atom within 0.05 Å of its measured place.", "Measured: volume 18.60 Å³/atom (diffraction)."], "structure": {"cell": {"a": 3.951, "c": 9.713}, "sites": [["Sm", "1a", 0, 0, 0], ["Bi", "2h", 0.5, 0.5, 0.2569], ["O", "4i", 0, 0.5, 0.1466], ["I", "1b", 0, 0, 0.5]], "relaxed_in": "r²SCAN", "before_relaxation": {"source": "a measured one from the Crystallography Open Database", "space_group": "P4/mmm", "cell": {"a": 3.938, "c": 9.596}, "sites": [["Sm", "1a", 0, 0, 0], ["Bi", "2h", 0.5, 0.5, 0.2614], ["O", "4i", 0, 0.5, 0.145], ["I", "1b", 0, 0, 0.5]]}}, "notes_on_the_results": {"notes": ["Through its 8 O, Sm shares edges with 4 Sm and 8 Bi. Through its 4 O and 4 I, Bi shares faces with 5 Bi, edges with 4 Sm and 4 Bi, and corners with 8 Bi.", "The formation energy is relative to rhombohedral Sm (with weak antiferromagnetic 5d moments in r²SCAN; another order or stacking of that metal may lie slightly lower), rhombohedral Bi, O₂ molecules and solid I₂.", "The relaxed crystal is itself among the listed phases, one from the Materials Project, and the Materials Project or the COD lists a sample in its space group.", "Formation energies here have false steps from one lanthanide to the next. In our tests against measurement, and relative to La₂O₃, the sesquioxides in plain r²SCAN are bound too weakly by 0.4 eV for each Pr, 0.25 for Nd and 0.1 for Sm, and too strongly for Tb to Tm. The steps are smaller in alloys. The energy above the hull mostly cancels these steps. These calculations overstate the lanthanides' contraction. In our r²SCAN tests against measured cells, insulators' volumes were typically 2% too large with Pr or Nd and 1 to 2% too small with Dy to Tm, against 0.5% too large with Y, La or Lu. Sm's empty 4f level may really lie below the conduction band, and narrow the gap.", "No moments survive from a start with parallel spins.", "The band gap is indirect, from X to Γ. The least direct gap lies at Γ.", "The earlier builds can't add it with PAW files that hold 4f electrons in the core. The two runs' gaps are 1.28 eV with the coupling and 1.69 eV without it, and the gap that is given adds that change to the ground state's own."]}, "run_times": {"relaxation_and_ground_state": ["Our DFT code, r²SCAN single point (8 atoms, 64 k-points, spin-polarised): 6 s on 4 vCPUs (AMD EPYC).", "Our DFT code, r²SCAN relaxation, 2 runs (8 atoms): 10 s (64 k-points, 5 steps) and 16 s (256 k-points, 4 steps) on 4 vCPUs (AMD EPYC).", "Our DFT code, r²SCAN single point with band energies, 2 runs (8 atoms, 64 k-points): 6 s (bands at 14 k-points) and 10 s (bands at 63 k-points) on 4 vCPUs (AMD EPYC).", "Our DFT code, r²SCAN single point with band energies (8 atoms, 36 k-points, bands at 10 k-points): 23 s on 4 vCPUs (Intel Xeon).", "Our DFT code, r²SCAN+SOC single point with band energies (8 atoms, 36 k-points, bands at 10 k-points, with a search for the band edges over many further k-points): 34 s on 4 vCPUs (Intel Xeon).", "Together these used 7.0 vCPU-minutes."]}}